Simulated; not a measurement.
{"formula": "Sb2Br9", "space_group": "P-3m1", "property": "orbital make-up of the electronic states", "method": {"name": "r²SCAN+rVV10, with Löwdin's projections of the states", "program": "our DFT code", "known_error": "In our tests on 61 crystals, our DFT code and VASP agreed within 0.05 eV on a centre and 1 point on a share nine times in ten, but another choice of orbitals often changes a share by 10 to 60% of itself, and typically moves a centre by 0.1 eV, or by 0.3 for an early metal's d and 0.7 for a metal's p."}, "notes": ["Our DFT code projects the states on free atoms' orbitals, made orthogonal by Löwdin's method, and our own script averages over energy, so counts and shares are approximate.", "A shell's centre is the mean energy of the middle 80% of its filled states, over all its element's atoms, and its marks are the means around their 10% and 90% points. Its count includes its share of the bonds, so a formally empty shell has one too.", "Energies are from the Fermi level, and states are counted down to −17 eV. A shell may have gaps between its marks, so its centre is a mean and needn't be a level. Weight in a distant band can pull a mark far out, and the centre too.", "Densities of states are of both spins, and are converged to about 5%, except beside narrow peaks and in dips. Those at the Fermi level are averaged over about 0.1 eV, so beside a steep edge they take in its tail.", "The rest of the states lies in shells that aren't named, such as most elements' outer s, or in no orbital, as between the atoms.", "These states are calculated without spin–orbit coupling, which would split Br 4p and Sb 5p."], "caution": "The crystal's structure or ground state is in some doubt; see the notes after the results.", "structure": {"cell": {"a": 7.437, "c": 9.212}, "sites": [["Sb", "2d", "1/3", "2/3", 0.1928], ["Br", "3e", 0.5, 0, 0], ["Br", "6i", 0.1658, 0.8342, 0.3292]], "relaxed_in": "r²SCAN+rVV10", "starting_structure": "a calculated one from the Materials Project"}, "values": {"filled_shells": {"Sb 5s": {"electrons_per_atom": 1.5, "centre_eV": -9.81, "lower_mark_eV": -15.1, "upper_mark_eV": -5.7}, "Sb 5p": {"electrons_per_atom": 2.3, "centre_eV": null, "lower_mark_eV": null, "upper_mark_eV": -2.8}, "Br 4p": {"electrons_per_atom": 5.3, "centre_eV": -1.58, "lower_mark_eV": -4.2, "upper_mark_eV": -0.5}}, "states_at_the_fermi_level_per_eV_per_atom": 0.27, "mean_states_per_eV_per_atom_in_ranges_from_the_fermi_level": {"−1.5 to 0 eV": 1.57, "−0.3 to 0 eV": 0.86, "0 to 0.3 eV": 0.22, "0 to 1.5 eV": 0.18}, "shares_at_the_fermi_level_percent": {"Br 4p": 83, "Sb 5s": 10, "Sb 5p": 5, "the rest": 2}, "states_at_the_fermi_level_per_eV_per_atom_of_its_element": {"Sb 5s": 0.15, "Sb 5p": 0.074, "Br 4p": 0.27}}, "ground_state": {"method": "r²SCAN+rVV10", "program": "our DFT code", "energy_above_hull_meV_per_atom": 125, "magnetic_order": "none"}, "notes_on_the_results": {"notes": ["Part of Sb 5p lies far down, among the s bands, which pull its lower mark down to −14.3 eV, and can pull its centre too, which comes out at −5.80 eV, so neither is given as a value.", "Within 1.5 eV of the Fermi level the density of states, per eV and atom and averaged over about 0.1 eV, is highest (2.89) at −0.85 eV. It stays above half of that from −1.23 to −0.53 eV. Within 1.5 eV of the Fermi level it is lowest (0.014) at +0.60 eV.", "The remaining notes are on the crystal's structure and ground state.", "By the formula's charges, its Sb has a partly filled s shell, so in the real crystal those ions may split into two valences and open a gap. In our tests BaBiO₃, SrBiO₃ and BiO₂ were metals with one Bi site, but had gaps in lower forms with two."]}, "run_times": {"this_property": ["Our DFT code, r²SCAN+rVV10 single point with density of states (11 atoms, 144 k-points, 700-point k-mesh for the density of states): 31 s on 16 vCPUs (AMD EPYC)."]}}